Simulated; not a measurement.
{"formula": "Cu3Zn(OH)6Cl2", "space_group": "R-3m", "property": "lattice thermal conductivity", "of": {"temperature_K": 300}, "method": {"name": "the phonons' Boltzmann equation with three-phonon, four-phonon and isotope scattering but none by spins, and wave-like tunnelling between branches, on forces from r²SCAN", "program": "The DFT code, and phono3py 4.13, with our own scripts for the force constants, the four-phonon rates and the isotopes' scattering", "known_error": "In our test of r²SCAN near 300 K on 44 crystals that are bonded in three dimensions, it lay typically 13% above single crystals' measured values and 50% above polycrystals', and one in ten was off by a factor of 2. None of those was a metal or a magnet, or held hydrogen. Our first tests had four-phonon rates from the quartic constants alone. With this record's method, on r²SCAN's or r²SCAN+rVV10's forces from the DFT code, 68 crystals' conductivities near 300 K lay a median of 12% above their measured values, and missed them by a factor of 1.3 on average. Most of those have no molecular ion."}, "notes": ["The conductivity is a mean over directions, for the perfect lattice as it is at 0 K, whether or not that survives to this temperature.", "The force constants were fitted to the forces in 40 randomly displaced supercells, with Born charges found by perturbation theory with PBEsol+U, on the crystal as relaxed in that, with a U of 7 eV on Cu.", "The strongest bonds set the cubic forces' share, which says little of a loosely held atom.", "The carriers' medians are weighted by the heat that each mode carries, and that of the free path needn't be the product of the other two. These medians follow whichever modes still carry the heat, so more scattering can raise them.", "Branches are counted from the lowest at each wavevector.", "The phonons' mesh has 441 wavevectors, and a listed mode's share of the heat is that of all its equivalent wavevectors together. The modes nearest Γ also stand for the longer waves that the mesh misses, so their shares, and those of the lowest frequencies, depend on the mesh.", "Tunnelling between branches is in the conductivity, and is left out of the shares of the heat and of the medians.", "Hydrogen's zero-point motion is large, and its effect on the force constants is left out. In our test, r²SCAN gave LiH 1.5 times its measured conductivity, and NaH 3 times a pressed pellet's.", "The heat capacity and the diffusivity too are the vibrations' alone.", "Wavevectors q are in the reciprocal axes of the conventional cell.", "The remaining notes are on the crystal's structure and ground state.", "r²SCAN can choose the wrong magnetic order, or give one to a crystal that really has none."], "caution": "The crystal's structure or ground state is in some doubt; see the notes after the results.", "structure": {"cell": {"a": 6.863, "c": 13.907}, "sites": [["Cu", "9d", 0.5, 0, 0.5], ["Zn", "3a", 0, 0, 0], ["O", "18h", 0.1265, 0.8735, 0.1067], ["H", "18h", 0.1319, 0.8681, 0.5888], ["Cl", "6c", 0, 0, 0.3112]], "relaxed_in": "r²SCAN", "starting_structure": "a measured one from the Crystallography Open Database"}, "values": {"conductivity_W_per_m_K": 5.6, "conductivity_by_axis_W_per_m_K": {"a": 4.8, "b": 4.8, "c": 7.1}, "isotopically_pure_conductivity_W_per_m_K": 5.7, "conductivity_in_100_nm_grains_W_per_m_K": 3.8, "conductivity_by_axis_within_one_100_nm_grain_W_per_m_K": {"a": 3.4, "b": 3.4, "c": 4.7}, "frequency_below_which_heat_is_carried_in_100_nm_grains_cm-1": {"50%": 65, "90%": 151}, "percent_of_heat_by_the_lowest_three_branches_in_100_nm_grains": 71, "lattice_thermal_diffusivity_mm2_per_s": 2.3, "isochoric_heat_capacity_MJ_per_m3_K": 2.48, "heat_carriers": {"median_free_path_nm": 34, "median_speed_km_per_s": 2.9, "median_lifetime_ps": 11, "percent_of_heat_capacity_that_carries_half_the_heat": 0.93}, "frequency_below_which_heat_is_carried_cm-1": {"50%": 56, "90%": 121}, "percent_of_heat_by_frequency_cm-1": {"0 to 40": 26, "40 to 60": 30, "60 to 80": 19, "80 to 100": 8, "100 to 120": 7, "120 to 140": 3, "140 to 160": 1, "160 to 180": 1, "over 180": 5}, "percent_of_heat_by_branch": {"1": 27, "2": 31, "3": 22, "4": 2, "5": 3, "6": 4, "7 to 54": 11}, "modes_that_carry_the_most_heat": [{"branch": 1, "at": "q = (1/7, 0, 0)", "equivalent_wavevectors": 6, "frequency_cm-1": 22, "speed_km_per_s": 3.1, "lifetime_ps": 64, "percent_of_heat": 6.1}, {"branch": 3, "at": "q = (1/7, 0, 0)", "equivalent_wavevectors": 6, "frequency_cm-1": 43, "speed_km_per_s": 5.4, "lifetime_ps": 20, "percent_of_heat": 5.8}, {"branch": 2, "at": "q = (1/7, 0, 1/3)", "equivalent_wavevectors": 6, "frequency_cm-1": 27, "speed_km_per_s": 2.9, "lifetime_ps": 59, "percent_of_heat": 4.6}, {"branch": 3, "at": "q = (0, 0, 1/3)", "equivalent_wavevectors": 2, "frequency_cm-1": 42, "speed_km_per_s": 5.3, "lifetime_ps": 37, "percent_of_heat": 3.9}, {"branch": 1, "at": "q = (0, 1/7, 1/3)", "equivalent_wavevectors": 6, "frequency_cm-1": 27, "speed_km_per_s": 2.7, "lifetime_ps": 57, "percent_of_heat": 3.7}, {"branch": 2, "at": "q = (1/7, 0, 0)", "equivalent_wavevectors": 6, "frequency_cm-1": 22, "speed_km_per_s": 3.2, "lifetime_ps": 33, "percent_of_heat": 3.4}, {"branch": 3, "at": "q = (0, 1/7, 1/3)", "equivalent_wavevectors": 6, "frequency_cm-1": 58, "speed_km_per_s": 4.8, "lifetime_ps": 13, "percent_of_heat": 2.8}, {"branch": 3, "at": "q = (1/7, 0, 1/3)", "equivalent_wavevectors": 6, "frequency_cm-1": 65, "speed_km_per_s": 5.4, "lifetime_ps": 10, "percent_of_heat": 2.7}], "heat_capacity_weighted_anharmonic_linewidth_percent_of_frequency": 2.2, "cubic_forces_at_classical_thermal_displacements_percent_of_harmonic": 20, "four_phonon_percent_of_heat_carrying_phonons_scattering": 14, "tunnelling_percent_of_conductivity": 7}, "ground_state": {"method": "r²SCAN", "program": "dft", "energy_above_hull_meV_per_atom": 0, "magnetic_order": "antiferromagnetic"}, "notes_on_the_results": {"notes": ["The isotopes' scattering is by Tamura's formula, with each atom's density of modes from our own sum over 18,518 wavevectors, in place of phono3py's widths.", "The four-phonon rates are our own sum of the golden rule. Beside the quartic constants, their amplitude has the cubic ones in second order, which cancel much of the quartic term where stiff bonds swing.", "Resonances, which the three-phonon rates already count, are subtracted from the four-phonon ones, and a rate that then falls below zero is set to zero.", "The forces are those of the antiferromagnetic state that was calculated, at 0 K. Its spins then have less symmetry than the crystal, so the fit averages the force constants over their domains, and misses the harmonic forces by 1.5%. Heat that the spins carry is left out, and so is their scattering of phonons. That scattering would lower the lattice's part, above all where the spins are disordered. In our test at 300 K, MnF₂, MnO and MnTe, and NiO and Fe₂O₃ with a U, came out at 0.7 to 1.4 times their measured conductivities, but Cr₂O₃ at 3.4 times.", "The conductivity along c may not be converged, since the mesh of phonons has no more wavevectors along c than the coarser one that checks it.", "The conductivity would be 17% higher without four-phonon scattering, and unchanged in the relaxation-time approximation.", "Our own correction for the longest sound waves, which phono3py's mesh samples poorly, gives 14% of the conductivity.", "The grains' walls are taken to scatter every phonon. The conductivity in grains includes 0.38 W/(m K) of tunnelling, which was calculated again with the walls' scattering added to the modes' widths. The values by axis within one grain include tunnelling.", "Tunnelling isn't calculated again for the mean values without four-phonon scattering and with one isotope of each element, but is held at 0.37 W/(m K).", "By the fitted force constants, the lowest optical mode at Γ is 88 cm⁻¹, with 42% of its kinetic energy on Cu, 36% on Zn and 13% on Cl; and the lowest mode of the waves that double the cell, at q = (1/2, 0, 1/2), is 46 cm⁻¹, with 41% of its kinetic energy on Cu, 22% on O, 22% on Zn and 13% on Cl. A mode can be low because its atoms are heavy, so these shares needn't show which atom is held most loosely.", "A separate calculation of its harmonic spectrum, by frozen waves, found no imaginary mode at its own wavevectors.", "The remaining notes are on the crystal's structure and ground state.", "Learned potentials relaxed some other structures of this formula and put them higher, and DFT didn't calculate them, so one may still be lower.", "A non-collinear magnetic order, of which none was calculated, is likely to be lower.", "In its magnetic order, a distortion strains the crystal by up to 0.3% and shifts atoms by up to 0.02 Å, which is averaged out in the structure that is given.", "Without a U, the gap in r²SCAN of a compound with moments on an open d shell can be several times too narrow."]}, "run_times": {"this_property": ["Drawing of randomly displaced supercells: 4 s on 4 vCPUs (AMD EPYC).", "r²SCAN single point, 44 runs (spin-polarised): from 28 s (108 atoms, 2×2×2 k-mesh) to 2.1 min (180 atoms, 12 k-points) on 16 vCPUs (AMD EPYC), summing to 39 min.", "PBEsol+U single point, 2 runs (36 atoms, 24 k-points, spin-polarised): 25 to 27 s each on 4 vCPUs (AMD EPYC).", "PBEsol+U single point (36 atoms, 96 k-points, spin-polarised): 22 s on 16 vCPUs (AMD EPYC).", "PBEsol+U search for the lowest filling of the orbitals (36 atoms, 12 k-points, spin-polarised, light settings): 53 s on 4 vCPUs (AMD EPYC).", "PBEsol+U relaxation (36 atoms, 24 k-points, spin-polarised, 7 steps): 19 s on 16 vCPUs (AMD EPYC).", "PBEsol+U single point with band energies, 2 runs (36 atoms, 96 k-points, spin-polarised): 34 s (bands at 33 k-points) and 57 s (bands at 87 k-points) on 16 vCPUs (AMD EPYC).", "PBEsol+U DFPT permittivity and Born charges with their ground state (36 atoms, 40 k-points, further k-points of its own for the field's response, spin-polarised): 60 s on 16 vCPUs (AMD EPYC).", "phono3py and our own script, phonon Boltzmann transport with three-phonon scattering and randomly sampled four-phonon processes, after a fit of force constants to given forces (18 atoms, 441 three-phonon q-points): 19 min on 16 vCPUs (AMD EPYC).", "Together these used 17 vCPU-hours."]}}